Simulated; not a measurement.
{"formula": "RhPtSb6", "space_group": "C2/m", "property": "orbital make-up of the electronic states", "method": {"name": "r²SCAN+rVV10, with Löwdin's projections of the states", "program": "our DFT code", "known_error": "In our tests on 61 crystals, our DFT code and VASP agreed within 0.05 eV on a centre and 1 point on a share nine times in ten, but another choice of orbitals often changes a share by 10 to 60% of itself, and typically moves a centre by 0.1 eV, or by 0.3 for an early metal's d and 0.7 for a metal's p."}, "notes": ["Our DFT code projects the states on free atoms' orbitals, made orthogonal by Löwdin's method, and our own script averages over energy, so counts and shares are approximate.", "A shell's centre is the mean energy of the middle 80% of its filled states, over all its element's atoms, and its marks are the means around their 10% and 90% points. Its count includes its share of the bonds, so a formally empty shell has one too.", "Energies are from the Fermi level, and states are counted down to −12 eV, or −17 for Sb 5s and Sb 5p. A shell may have gaps between its marks, so its centre is a mean and needn't be a level. Weight in a distant band can pull a mark far out, and the centre too.", "Densities of states are of both spins, and are converged to about 5%, except beside narrow peaks and in dips. Those at the Fermi level are averaged over about 0.1 eV, so beside a steep edge they take in its tail.", "The rest of the states lies in shells that aren't named, such as most elements' outer s, or in no orbital, as between the atoms. Most metals' empty p shells aren't projected on, so their neighbours' counts and shares take in part of that weight.", "These states are calculated without spin–orbit coupling, which would split Pt 5d and Sb 5p."], "structure": {"cell": {"a": 13.237, "b": 9.375, "c": 9.369, "beta": 134.94}, "sites": [["Rh", "4e", 0.25, 0.25, 0], ["Pt", "4f", 0.25, 0.25, 0.5], ["Sb", "4i", 0.1544, 0, 0.3072], ["Sb", "4i", 0.1629, 0, 0.0086], ["Sb", "8j", 0.0034, 0.3463, 0.8448], ["Sb", "8j", 0.1536, 0.1587, 0.6571]], "relaxed_in": "r²SCAN+rVV10", "starting_structure": "a calculated one from the Alexandria database"}, "values": {"filled_shells": {"Rh 4d": {"electrons_per_atom": 8.4, "centre_eV": -3.54, "lower_mark_eV": -5.6, "upper_mark_eV": -2.1}, "Pt 5d": {"electrons_per_atom": 9.0, "centre_eV": -4.72, "lower_mark_eV": -6.5, "upper_mark_eV": -3.1}, "Sb 5s": {"electrons_per_atom": 1.7, "centre_eV": -10.05, "lower_mark_eV": -12.4, "upper_mark_eV": -5.0}, "Sb 5p": {"electrons_per_atom": 3.2, "centre_eV": -3.94, "lower_mark_eV": -7.9, "upper_mark_eV": -1.7}}, "states_at_the_fermi_level_per_eV_per_atom": 0.51, "mean_states_per_eV_per_atom_in_ranges_from_the_fermi_level": {"−1.5 to 0 eV": 0.16, "−0.3 to 0 eV": 0.37, "0 to 0.3 eV": 0.56, "0 to 1.5 eV": 0.55}, "shares_at_the_fermi_level_percent": {"Sb 5p": 47, "Sb 5s": 19, "Rh 4d": 17, "Pt 5d": 12, "the rest": 5}, "states_at_the_fermi_level_per_eV_per_atom_of_its_element": {"Rh 4d": 0.7, "Pt 5d": 0.49, "Sb 5s": 0.13, "Sb 5p": 0.32}}, "ground_state": {"method": "r²SCAN+rVV10", "program": "our DFT code", "energy_above_hull_meV_per_atom": 58, "magnetic_order": "none"}, "notes_on_the_results": {"notes": ["Within 1.5 eV of the Fermi level the density of states, per eV and atom and averaged over about 0.1 eV, is highest (0.74) at +0.35 eV. Within 1.5 eV of the Fermi level it is lowest (0.002) at −0.65 eV."]}, "run_times": {"this_property": ["Our DFT code, r²SCAN+rVV10 single point with density of states (16 atoms, 6×6×6 k-mesh, 10×10×10 k-mesh for the density of states): 1.7 min on 16 vCPUs (AMD EPYC)."]}}